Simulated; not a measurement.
{"formula": "Rb2Ag2PuS4", "space_group": "C2/m", "property": "magnetic ordering temperature, exchange couplings and magnons", "method": {"name": "r²SCAN+rVV10 fit to collinear orders' energies, with a classical Monte Carlo", "program": "The DFT code and UppASD 6.0.2", "known_error": "Our tests had too few crystals with such spins to give its error."}, "notes": ["These values belong to the calculated collinear order, which may well not be the real one, and another order would have others.", "The couplings are from the energies of collinear orders, with the relaxed crystal held. 14 runs were made, in cells of up to 36 atoms. The k-meshes have 24 to 48 points.", "The Curie–Weiss temperature is much rougher than an ordering temperature, and can have the wrong sign where couplings compete.", "With the same couplings, quantum spins S would have mean-field and Curie–Weiss temperatures (S + 1)/S times as large as these classical ones.", "The remaining notes are on the crystal's structure and ground state.", "A partly filled 5f shell has several states in r²SCAN, and a calculation can end in one that is up to 0.1 eV per atom above the lowest, with another gap and another ranking of the magnetic orders.", "r²SCAN puts the filled 5f levels of plutonium too high and the empty ones too low, so the real gap may be much wider than r²SCAN's.", "With spin–orbit coupling a gap in r²SCAN+rVV10 is usually too narrow, so it needn't be nearer the real one than the gap without.", "r²SCAN+rVV10 can choose the wrong magnetic order, or give one to a crystal that really has none."], "caution": "Some of these results are doubtful; see the notes after them.", "structure": {"cell": {"a": 14.951, "b": 4.115, "c": 7.789, "beta": 109.85}, "sites": [["Rb", "4i", 0.1348, 0, 0.5667], ["Ag", "4i", 0.3199, 0, 0.0201], ["Pu", "2a", 0, 0, 0], ["S", "4i", 0.1903, 0, 0.1864], ["S", "4i", 0.4896, 0, 0.2283]], "relaxed_in": "r²SCAN+rVV10", "starting_structure": "a calculated one from the Alexandria database"}, "values": {"neel_temperature_K": null}, "ground_state": {"method": "r²SCAN+rVV10", "program": "dft", "energy_above_hull_meV_per_atom": 0, "magnetic_order": "antiferromagnetic", "kind_of_order_is_decided_in_this_method": false}, "notes_on_the_results": {"notes": ["Because of the f moments of Pu, none of the figures below is given as a value.", "They are fitted to E = −Σ J e·e over pairs of unit vectors, so a positive J favours parallel spins. There are 4 couplings, out to 8.2 Å, which take in those of longer bonds. The fit misses the energies by 0.05 meV per spin, where those energies span 5.9 meV per spin. The spins are Pu 4.0 μB, by the orders' net moments. Spin–orbit coupling is left out, and the functional describes the f moments of Pu badly, so what follows may be far from the truth.", "The chief couplings in meV, each with the first atom's number of such neighbours and how their spins lie: Pu–Pu +1.96 (2 at 4.12 Å, parallel), +0.77 (4 at 7.75 Å, parallel), −0.22 (2 at 7.79 Å, opposed), −0.38 (2 at 8.23 Å, parallel).", "All of one atom's couplings add up to: Pu +6.68 meV. In such a sum each counts as positive where it favours this order. In the model, parallel spins lie 0.43 meV per spin above this order, with the structure held.", "In the model this order is stable against every small turn, so no spiral, canting or other order lies lower.", "In a classical Monte Carlo (UppASD) it orders at 15 K, against 26 K in mean field. The Curie–Weiss temperature is +22 K for these classical spins.", "Magnons, by UppASD's linear spin-wave theory without anisotropy: their band is 5.7 meV wide, and long waves travel at 0.68 km/s in the fastest direction and 0.24 in the slowest.", "The remaining notes are on the crystal's structure and ground state.", "The ground state's moments on plutonium are the spins alone, without the orbital moments that spin–orbit coupling brings. The real moments on plutonium, and their order, may be quite different, or they may vanish.", "The magnetic order is undecided, since the lowest states are too close to rank with confidence."]}, "run_times": {"this_property": ["r²SCAN+rVV10 single point, 14 runs (spin-polarised): from 54 s (18 atoms, 48 k-points) to 3.7 min (36 atoms, 24 k-points) on 16 vCPUs (Intel Xeon), summing to 25 min.", "UppASD, classical Heisenberg Monte Carlo temperature scan with the model's ground state and spin waves (2 spins and 10 couplings per cell, supercells of some thousands of spins): 25 s on 16 vCPUs (AMD EPYC).", "Together these used 6.7 vCPU-hours."]}}